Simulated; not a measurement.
{"series": "added N (1 for each (1×1) cell), on bare B2 (110) faces of the class: metal", "what_changes": "the material, and with it the slab's cell and thickness", "about": "These values are gathered from the members' own records, and the series may have further members that aren't given here. A pair of members is compared in the methods that have both. The methods disagree on it if two put it in opposite orders, each by more than any stated margin, and it's otherwise too close to tell if one is within that margin. Signs are counted likewise. A percentage is null where the mean size is within the margin. Agreement between methods doesn't show that they're right.", "quantities": [{"quantity": "the mean energy of 1/2 N₂(g) → N(surface), in eV", "methods_and_checks": ["r²SCAN+rVV10, on the lowest structures that a search on learned potentials and DFT's relaxations found. A mean or a change counts from the starting surface. RPBE and rev-vdW-DF2 are single points on the r²SCAN+rVV10 structures and lattice, and of those only rev-vdW-DF2 has dispersion. The cell keeps the untreated lattice, so a modified layer can be strained. Energies have no zero-point, thermal or spin–orbit terms, and none is a barrier. Against measurements, r²SCAN+rVV10 overbound atoms on metals by a mean 12% of their bonds (28% for halogens), where RPBE erred by 5%, and its shifts of levels were off by 38%. Both missed our marks."], "members": [{"member": "bare NiAl(110), at 8.7 per nm²", "note": "Back bonds broken in the cell: 51. Added atoms that lie beneath a neighbour: 2. Atoms other than H, N, O, S and halogens that lie over 1.2 Å from the starting places that they best match: 8 Al (up to 2.8 Å; 5 lifted by over 1.5 Å, and at most 2.6) and 6 Ni (up to 4.7 Å). With so many moved, another matching of the atoms could give far fewer broken and new bonds. New bonds among the surface's own atoms: 24 Ni–Ni, 1 Al–Al and 5 Al–Ni. Its own record lists a doubt.", "r²SCAN+rVV10": -0.56, "RPBE": 0.05, "rev-vdW-DF2": -0.53}, {"member": "bare RuAl(110), at 8.0 per nm²", "note": "Back bonds broken in the cell: 29. Added atoms that lie beneath a neighbour: 3. Atoms other than H, N, O, S and halogens that lie over 1.2 Å from the starting places that they best match: 4 Al (up to 3.1 Å) and 4 Ru (up to 2.9 Å). With so many moved, another matching of the atoms could give far fewer broken and new bonds. New bonds among the surface's own atoms: 14 Ru–Ru. Its own record lists a doubt.", "r²SCAN+rVV10": -0.53, "RPBE": 0.11, "rev-vdW-DF2": -0.46}], "agreement": {"margin": 0.03, "all methods": {"on_each_member's_sign": {"agree": 0, "disagree": 2}, "on_each_pair's_order": {"agree": 0, "disagree": 0, "too_close_to_tell": 1}}, "RPBE against r²SCAN+rVV10": {"on_each_member's_sign": {"agree": 0, "disagree": 2}, "on_each_pair's_order": {"agree": 0, "disagree": 0, "too_close_to_tell": 1}, "mean_difference": 0.625, "mean_absolute_difference_as_percent_of_the_mean_size": 114.7, "mean_absolute_difference_in_changes_between_members_as_percent_of_their_mean_size": 100.0}, "rev-vdW-DF2 against r²SCAN+rVV10": {"on_each_member's_sign": {"agree": 2, "disagree": 0}, "on_each_pair's_order": {"agree": 0, "disagree": 0, "too_close_to_tell": 1}, "mean_difference": 0.05, "mean_absolute_difference_as_percent_of_the_mean_size": 9.2, "mean_absolute_difference_in_changes_between_members_as_percent_of_their_mean_size": 133.3}}}, {"quantity": "the change of the work function, in eV", "methods_and_checks": ["r²SCAN+rVV10, on the lowest structures that a search on learned potentials and DFT's relaxations found. A mean or a change counts from the starting surface. RPBE and rev-vdW-DF2 are single points on the r²SCAN+rVV10 structures and lattice, and of those only rev-vdW-DF2 has dispersion. The cell keeps the untreated lattice, so a modified layer can be strained. Energies have no zero-point, thermal or spin–orbit terms, and none is a barrier. Against measurements, r²SCAN+rVV10 overbound atoms on metals by a mean 12% of their bonds (28% for halogens), where RPBE erred by 5%, and its shifts of levels were off by 38%. Both missed our marks. A rebuilt layer's shift of levels depends on the structure that its search ended in, which all the methods share. In 76 such layers a second search moved it by a mean 22% (0.24 eV) in r²SCAN+rVV10, and by up to 2 eV, with a change of sign. It moved 78 plain overlayers' shifts by a mean 4%, and seven of those by 0.05 to 0.5 eV."], "members": [{"member": "bare NiAl(110), at 8.7 per nm²", "note": "Its own record lists a doubt.", "r²SCAN+rVV10": -0.81, "RPBE": -0.74, "rev-vdW-DF2": -0.67}, {"member": "bare RuAl(110), at 8.0 per nm²", "note": "Its own record lists a doubt.", "r²SCAN+rVV10": -0.09, "RPBE": -0.08, "rev-vdW-DF2": -0.05}], "agreement": {"margin": 0.03, "all methods": {"on_each_member's_sign": {"agree": 2, "disagree": 0}, "on_each_pair's_order": {"agree": 1, "disagree": 0}}, "RPBE against r²SCAN+rVV10": {"on_each_member's_sign": {"agree": 2, "disagree": 0}, "on_each_pair's_order": {"agree": 1, "disagree": 0}, "mean_difference": 0.04, "mean_absolute_difference_as_percent_of_the_mean_size": 8.9, "mean_absolute_difference_in_changes_between_members_as_percent_of_their_mean_size": 8.3}, "rev-vdW-DF2 against r²SCAN+rVV10": {"on_each_member's_sign": {"agree": 2, "disagree": 0}, "on_each_pair's_order": {"agree": 1, "disagree": 0}, "mean_difference": 0.09, "mean_absolute_difference_as_percent_of_the_mean_size": 20.0, "mean_absolute_difference_in_changes_between_members_as_percent_of_their_mean_size": 13.9}}}]}